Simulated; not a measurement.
{"formula": "RbClO4", "space_group": "F-43m", "property": "Bader charges", "method": {"name": "r²SCAN, with Bader's analysis of the density", "program": "our DFT code", "known_error": "In our tests on over 100 crystals, our DFT code's and VASP's mean charges of an element differed by 0.01 e in the median, and by about 0.3 e at most, in perchlorates, where our DFT code's match a calculation with all the electrons."}, "notes": ["A Bader charge is not an oxidation state: in a salt it's usually smaller, and in an alloy it also counts how the atoms share the space.", "Our own script averages the atoms' charges, and gives any maximum of the density on a bond between two like atoms of a non-metal or metalloid to those atoms.", "The remaining notes are on the crystal's structure and ground state.", "A real form can lie above another if it is made at high pressure or temperature. DFT can also misrank two forms, as r²SCAN puts rutile above anatase, and hcp Co above bcc.", "The gap in r²SCAN is typically 20 to 30% too narrow, by our tests."], "values": {"mean_charges_e": {"Rb": 0.93, "Cl": 3.28, "O": -1.05}, "mean_basin_volumes_Å3": {"Rb": 27.4, "Cl": 5.6, "O": 16.9}}, "structure": {"cell": {"a": 7.614}, "sites": [["Rb", "4a", 0, 0, 0], ["Cl", "4b", 0.5, 0.5, 0.5], ["O", "16e", 0.39, 0.39, 0.39]], "relaxed_in": "r²SCAN", "starting_structure": "a calculated one from the Materials Project"}, "ground_state": {"method": "r²SCAN", "program": "our DFT code", "energy_above_hull_meV_per_atom": 53, "magnetic_order": "none"}, "notes_on_the_results": {"notes": ["The basins leave out 9% of the cell, where the density is under 0.001 electrons per bohr³.", "The remaining notes are on the crystal's structure and ground state.", "Another structure of this formula, a measured one (COD 5910290) in space group Pnma, lies 35 meV per atom below the crystal."]}, "run_times": {"this_property": ["Our DFT code, r²SCAN single point with Bader charges (6 atoms, 7×7×7 k-mesh): 7 s on 4 vCPUs (AMD EPYC)."]}}